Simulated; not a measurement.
{"formula": "Ba2PdZn3Ga4", "space_group": "P-4m2", "property": "electric field gradients and quadrupole couplings", "method": {"name": "r²SCAN", "program": "our DFT code", "known_error": "In our tests on 74 crystals, 83 quadrupole couplings of various elements lay typically 10% from the measured ones, and within 25% four times in five, though small ones can be far off."}, "notes": ["The gradients are for atoms at rest. Vzz is the tensor's principal value of largest size. A coupling is the size of eQVzz/h, for the isotope's tabulated quadrupole moment Q (Stone, IAEA, INDC(NDS)-0833, 2021). A site's number counts its element's sites in the structure's order.", "The gradient at Pd is what is left of large parts that cancel. In our repeats of gradients over 0.3 × 10²¹ V/m² that passed our other checks, our DFT code's and VASP's sizes differed by over a quarter at 3 of 36 sites of Pd and 12 of 55 of Pt."], "caution": "Some of these results are doubtful; see the notes after them.", "values": {"sites": {"Ba": {"Vzz_1e21_V_per_m2": 2.77, "asymmetry": 0.58, "isotope": "137Ba", "quadrupole_coupling_size_MHz": 15.8, "highest_NQR_line_MHz": 8.33}, "Pd": {"Vzz_1e21_V_per_m2": 10.2, "asymmetry": 0.0, "isotope": "105Pd", "quadrupole_coupling_size_MHz": 162, "highest_NQR_line_MHz": 48.7}, "Zn1": {"Vzz_1e21_V_per_m2": 0.58, "asymmetry": 0.0, "isotope": "67Zn", "quadrupole_coupling_size_MHz": 1.71, "highest_NQR_line_MHz": 0.514}, "Zn2": {"Vzz_1e21_V_per_m2": 0.93, "asymmetry": 0.57, "isotope": "67Zn", "quadrupole_coupling_size_MHz": 2.74, "highest_NQR_line_MHz": 0.779}, "Ga1": {"Vzz_1e21_V_per_m2": -6.3, "asymmetry": 0.0, "Vzz_axis": "along c", "isotope": "69Ga", "quadrupole_coupling_size_MHz": 26.0, "highest_NQR_line_MHz": 13.0}, "Ga2": {"Vzz_1e21_V_per_m2": -5.83, "asymmetry": 0.0, "Vzz_axis": "along c", "isotope": "69Ga", "quadrupole_coupling_size_MHz": 24.1, "highest_NQR_line_MHz": 12.1}, "Ga3": {"Vzz_1e21_V_per_m2": -2.25, "asymmetry": 0.3, "Vzz_axis": "at right angles to c", "isotope": "69Ga", "quadrupole_coupling_size_MHz": 9.32, "highest_NQR_line_MHz": 4.73}}}, "structure": {"cell": {"a": 4.525, "c": 10.672}, "sites": [["Ba", "2g", 0, 0.5, 0.2468], ["Pd", "1a", 0, 0, 0], ["Zn", "1b", 0.5, 0.5, 0], ["Zn", "2g", 0, 0.5, 0.6296], ["Ga", "1c", 0.5, 0.5, 0.5], ["Ga", "1d", 0, 0, 0.5], ["Ga", "2g", 0, 0.5, 0.8867]], "relaxed_in": "r²SCAN", "starting_structure": "a calculated one from the Alexandria database"}, "ground_state": {"method": "r²SCAN", "program": "our DFT code", "energy_above_hull_meV_per_atom": 53, "magnetic_order": "none"}, "notes_on_the_results": {"notes": ["By Löwdin's projections, Ga1's p orbital along the axis of Vzz holds 0.96 electrons, and the two across it 0.75 each on average; Ga2's p orbital along the axis of Vzz holds 0.95 electrons, and the two across it 0.76 each on average; Ga3's p orbital along the axis of Vzz holds 0.94 electrons, and the two across it 0.80 each on average. These counts move charge from anions to cations, so they compare only between sites with like neighbours, and to about 0.03 electron. In our tests such counts followed large changes of a gradient, but not always those of about 10%.", "At Ba, Pd, Zn1 and Zn2, a coarser mesh of k-points may change the gradient by up to a quarter, or by 0.04 × 10²¹ V/m² where it is small."]}, "run_times": {"this_property": ["Our DFT code, r²SCAN single point with electric field gradients (10 atoms, 1,800 k-points): 30 s on 16 vCPUs (AMD EPYC).", "Our DFT code, r²SCAN single point with electric field gradients (10 atoms, 800 k-points): 55 s on 4 vCPUs (AMD EPYC).", "Our DFT code, r²SCAN single point (10 atoms, 384 k-points): 42 s on 4 vCPUs (AMD EPYC).", "Together these used 14 vCPU-minutes."]}}